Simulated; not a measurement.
{"formula": "Mg3(BO3)2", "space_group": "Pnnm", "property": "Seebeck coefficient against doping and temperature", "of": {"carriers": "holes"}, "method": {"name": "Boltzmann equation at a constant relaxation time, on r²SCAN's bands with spin–orbit coupling", "program": "The DFT code and BoltzTraP2 26.3.1", "known_error": "In our only tests with gaps over 1 eV in r²SCAN, on three oxides and TiCoSb, whose gaps reach 2.2 eV, it fell short of all 14 measured coefficients, typically by a third. Our checks add no k-points between the lines that a note describes, so a value can occasionally be off by several times what they show, above all where many bands cross near an edge, as in a supercell."}, "notes": ["Each mass is that of one parabolic band with as many holes and the same conductivity or Seebeck coefficient.", "The values without an axis are for grains of all orientations side by side.", "While one sign of carrier conducts, the coefficient depends on how the relaxation time changes with energy, and not on its length. The second set of values has scattering in proportion to the density of states, which in doped crystals missed measurements by more, nearly always falling short, and sometimes had the wrong sign.", "Doping only moves the Fermi level in the static crystal's bands, which is crude at 10²¹ per cm³. Phonon drag and polarons are left out, and whether the crystal can be so doped or so heated isn't calculated.", "The remaining notes are on the crystal's structure and ground state.", "The gap in r²SCAN is typically 20 to 30% too narrow, by our tests."], "caution": "Some of these results are doubtful; see the notes after them.", "structure": {"cell": {"a": 4.499, "b": 5.39, "c": 8.411}, "sites": [["Mg", "2a", 0, 0, 0], ["Mg", "4f", 0, 0.5, 0.1867], ["B", "4g", 0.4539, 0.2555, 0], ["O", "4g", 0.2508, 0.6793, 0], ["O", "8h", 0.2019, 0.7044, 0.3609]], "relaxed_in": "r²SCAN", "starting_structure": "a measured one from the Crystallography Open Database"}, "values": {"net_doping_per_cm3": [1e+18, 1e+19, 1e+20, 1e+21], "seebeck_coefficient_microvolt_per_K": {"300 K": [767, 568, 372, 190], "600 K": [853, 655, 457, 261], "900 K": [885, 686, 488, 290]}, "seebeck_coefficient_with_scattering_by_density_of_states_microvolt_per_K": {"300 K": [696, 498, 304, 145], "600 K": [822, 623, 426, 239], "900 K": [867, 668, 470, 274]}, "seebeck_coefficient_by_axis_microvolt_per_K": {"a": {"300 K": [784, 586, 389, 204], "600 K": [861, 662, 464, 267], "900 K": [886, 688, 489, 290]}, "b": {"300 K": [706, 508, 311, 126], "600 K": [806, 608, 411, 221], "900 K": [864, 666, 468, 274]}, "c": {"300 K": [730, 532, 336, 154], "600 K": [830, 631, 434, 242], "900 K": [886, 688, 490, 295]}}, "conductivity_over_relaxation_time_1e18_per_ohm_m_s": {"300 K": [0.006, 0.059, 0.59, 5.4], "600 K": [0.0051, 0.051, 0.51, 5.0], "900 K": [0.0048, 0.048, 0.48, 4.7]}, "conductivity_over_relaxation_time_by_axis_1e18_per_ohm_m_s": {"a": {"300 K": [0.013, 0.13, 1.3, 12], "600 K": [0.012, 0.12, 1.2, 12], "900 K": [0.012, 0.12, 1.2, 12]}, "b": {"300 K": [0.0018, 0.018, 0.17, 1.2], "600 K": [0.00095, 0.0095, 0.094, 0.84], "900 K": [0.00076, 0.0076, 0.076, 0.72]}, "c": {"300 K": [0.0031, 0.031, 0.31, 2.5], "600 K": [0.0021, 0.021, 0.2, 1.9], "900 K": [0.0018, 0.018, 0.18, 1.8]}}, "fermi_level_below_the_valence_band_top_eV": {"300 K": [-0.16, -0.1, -0.04, 0.02], "600 K": [-0.39, -0.27, -0.15, -0.02], "900 K": [-0.63, -0.45, -0.27, -0.08]}, "conductivity_mass_in_electron_masses": {"300 K": [4.7, 4.7, 4.8, 5.3], "600 K": [5.5, 5.5, 5.6, 5.7], "900 K": [5.9, 5.9, 5.9, 6.0]}, "seebeck_mass_in_electron_masses": {"300 K": [8.3, 8.3, 8.4, 8.8], "600 K": [8.1, 8.1, 8.1, 8.0], "900 K": [6.9, 6.9, 6.9, 6.7]}, "highest_power_factor_over_relaxation_time_1e10_W_per_m_K2_s": {"300 K": 19, "600 K": 34, "900 K": 40}, "doping_at_that_power_factor_per_cm3": {"300 K": 1e+21, "600 K": 1e+21, "900 K": 1e+21}, "seebeck_coefficient_at_that_power_factor_microvolt_per_K": {"300 K": 190, "600 K": 261, "900 K": 290}, "gap_of_these_bands_eV": 6.19}, "ground_state": {"method": "r²SCAN", "program": "dft", "energy_above_hull_meV_per_atom": 0, "magnetic_order": "none"}, "notes_on_the_results": {"notes": ["The bands have a gap of 6.19 eV, against a gap of 6.19 eV without spin–orbit coupling.", "Within 0.3 eV of their top, the valence bands have maxima at a point near k = (0.44, 0, 0) (2 valleys), at the zone-boundary point k = (0.5, 0, 0) (one valley, 0.02 eV lower), at a point near k = (0.42, 0, 0) (2 valleys, 0.12 eV lower) and at the zone-boundary point k = (0.5, 0, 0.5) (one valley, 0.17 eV lower). Here k is in the reciprocal axes of the conventional cell. Valleys with a barrier of under 15 meV between them count as one. Where two bands cross, the interpolation can make the crossing look like a valley.", "The sums count the calculated bands' states within 1.2 eV of the band edges, with BoltzTraP2's limit on the Fermi function's argument (fd._FD_XMAX) set to 60. For the second set, our script finds the mean squared velocity at each energy in bins of 0.005 meV, on up to eight randomly shifted k-meshes.", "BoltzTraP2 interpolated the bands from 507 k-points that symmetry leaves distinct, and misses further points near the edges by about 1 meV. The crystal's lattice planes lie up to 8.4 Å apart, so each k-point near a band edge was put on a line of 12 across the zone, at right angles to those planes. As a check, the sums were repeated with lines of half as many, and with a Fourier series that is smoother from one line to the next, each time with other random shifts. That changes the given tables of Seebeck coefficients and conductivities by 3% or less, with a coefficient's size taken as at least 86 μV/K and at most 500.", "The highest power factor is sought among the dopings of 10¹⁷ to 10²¹ per cm³ that give the coefficient the carriers' own sign, and leave the Fermi level within 0.5 eV of the gap. At 300, 600 and 900 K it is still rising at one of those limits."]}, "run_times": {"this_property": ["r²SCAN+SOC single point with band energies, 5 runs (22 atoms, 48 k-points): from 16 s (bands at 42 k-points) to 2.4 min (bands at 162 k-points) on 16 vCPUs, summing to 4.8 min.", "BoltzTraP2, band interpolation and Boltzmann transport, 3 runs (22 atoms, 12 bands): from 17 s (336 irreducible k-points) to 20 s (507 irreducible k-points) on 4 vCPUs (AMD EPYC), summing to 56 s.", "BoltzTraP2, band interpolation and search for valleys (22 atoms, 12 bands, 189 irreducible k-points): 3 s on 4 vCPUs (AMD EPYC).", "Together these used 80 vCPU-minutes."]}}